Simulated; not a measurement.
{"formula": "U3ZrSb5", "space_group": "P6_3/mcm", "property": "Mössbauer parameters", "of": {"nucleus": "121Sb"}, "method": {"name": "r²SCAN+rVV10", "program": "dft", "known_error": "In our tests its isomer shifts missed 16 measured ones by 0.5 mm/s on average, and its quadrupole couplings missed 83 measured ones of various elements, three of them Sb's, by 10% in the median."}, "notes": ["The parameters are for atoms at rest. Velocities are for the γ ray of 37.13 keV. The coupling is eQVzz, for the ground level's tabulated quadrupole moment Q of −543 mb (Stone, IAEA, INDC(NDS)-0833, 2021). A site's number counts its element's sites in the structure's order.", "The hyperfine field rests on the calculated magnetic order, leaves out its orbital and dipolar parts, and isn't given as a value. At Sb in Pd₂MnSb it was 15% too large (Phys. Rev. C 13, OSTI 7362589).", "The isomer shift is against InSb, from the density at the nucleus by a straight line that is fitted to the measured shifts of 16 sites. In our tests that line put InSb itself at +0.47 mm/s, and not at zero. How well it ranks similar crystals hasn't been tested.", "Spin–orbit coupling is left out, which can move the gradients at and beside U and Sb. In our tests it moved some heavy elements' by next to nothing, and Bi's in Bi₂Se₃ by over half.", "The gradients are those of the magnetic state, whose order, uneven filling of the orbitals or slight distortion can give a site a gradient or an asymmetry that the structure's symmetry forbids.", "A range runs over a site's atoms, which the magnetic state makes differ.", "The remaining notes are on the crystal's structure and ground state.", "A partly filled 5f shell has several states in r²SCAN, and a calculation can end in one that is up to 0.1 eV per atom above the lowest, with another gap and another ranking of the magnetic orders. In our tests, r²SCAN's volumes for metals with moments on uranium ran from 4% too small to 7% too large.", "DFT can miss strong correlation in the 5f bands of uranium, so the real states at the Fermi level may be quite different.", "r²SCAN+rVV10 can give a metal moments that are too large, or that the real one lacks, and can choose the wrong order."], "caution": "The crystal's structure or ground state is in some doubt; see the notes after the results.", "values": {"sites": {"Sb1": {"isomer_shift_mm_per_s": {"from": 0.12, "to": 0.23}, "quadrupole_coupling_mm_per_s": -11.76, "Vzz_1e21_V_per_m2": 26.8, "asymmetry": {"from": 0.01, "to": 0.03}, "Vzz_axis": "along c (towards a neighbouring Sb)", "contact_hyperfine_field_T": null}, "Sb2": {"isomer_shift_mm_per_s": {"from": 0.99, "to": 1.02}, "quadrupole_coupling_mm_per_s": {"from": 2.16, "to": 2.66}, "Vzz_1e21_V_per_m2": {"from": -6.07, "to": -4.92}, "asymmetry": {"from": 0.0, "to": 0.47}, "Vzz_axis": "at right angles to c (towards a neighbouring U)", "contact_hyperfine_field_T": null}}, "mean_isomer_shift_mm_per_s": 0.67}, "structure": {"cell": {"a": 9.331, "c": 6.21}, "sites": [["U", "6g", 0.3868, 0, 0.25], ["Zr", "2b", 0, 0, 0], ["Sb", "4d", "1/3", "2/3", 0], ["Sb", "6g", 0.7309, 0, 0.25]], "relaxed_in": "r²SCAN+rVV10", "starting_structure": "a calculated one from the Materials Project"}, "ground_state": {"method": "r²SCAN+rVV10", "program": "dft", "energy_above_hull_meV_per_atom": 0, "magnetic_order": "antiferromagnetic", "kind_of_order_is_decided_in_this_method": false}, "notes_on_the_results": {"notes": ["At Sb1 the calculation gives a contact hyperfine field of size 9.1 to 30.2 T.", "At Sb2 the calculation gives a contact hyperfine field of size 13.7 to 22.2 T.", "By Löwdin's projections, Sb1's valence shell holds 1.52 s and 3.38 p electrons, of which the p orbital along the axis of Vzz holds 0.97 electrons, and the two across it 1.20 each on average; Sb2's valence shell holds 1.47 s and 3.54 p electrons, of which the p orbital along the axis of Vzz holds 1.21 electrons, and the two across it 1.16 each on average. These counts move charge from anions to cations, so they compare only between sites with like neighbours, and to about 0.03 electron. In our tests such counts followed large changes of a gradient, but not always those of about 10%. In a few test crystals an s electron was worth about −19 mm/s of shift, and a p electron +1.", "The remaining notes are on the crystal's structure and ground state.", "The ground state's moments on uranium are the spins alone, without the orbital moments that spin–orbit coupling brings. The real moments on uranium, and their order, may be quite different, and in many such metals they vanish.", "The magnetic order is undecided, since the lowest states are too close to rank with confidence.", "In its magnetic order, a distortion shifts atoms by up to 0.01 Å, which is averaged out in the structure that is given."]}, "run_times": {"this_property": ["r²SCAN+rVV10 single point with electric field gradients, 2 runs (36 atoms, spin-polarised): 17 min (60 k-points) and 30 min (126 k-points) on 16 vCPUs (AMD EPYC).", "r²SCAN+rVV10 single point (36 atoms, 144 k-points, spin-polarised): 35 min on 16 vCPUs (AMD EPYC).", "Together these used 22 vCPU-hours."]}}